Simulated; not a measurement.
{"formula": "NiSnCl6", "space_group": "P-31c", "property": "electric field gradients and quadrupole couplings", "method": {"name": "r²SCAN+U+rVV10 (U = 2.4 eV on Ni)", "program": "our DFT code", "known_error": "In our tests on 74 crystals, none a known magnet or with a U, 83 quadrupole couplings lay typically 10% from the measured ones, but small ones can be far off, and in four salts with nearly degenerate d orbitals Fe's Mössbauer splittings were mostly 1.6 to 3 times too large."}, "notes": ["The gradients are for atoms at rest. Vzz is the tensor's principal value of largest size. A coupling is the size of eQVzz/h, for the isotope's tabulated quadrupole moment Q (Stone, IAEA, INDC(NDS)-0833, 2021).", "Spin–orbit coupling is left out, which can move the gradients at and beside Sn. In our tests it moved some heavy elements' by next to nothing, and Bi's in Bi₂Se₃ by over half.", "The gradient at Ni is less sure than the known error says. In our repeats of gradients over 0.3 × 10²¹ V/m² that passed our other checks, our DFT code's and VASP's sizes differed by over a quarter at 17 of 48 sites of Ni and 12 of 44 of Ir, against 4% of all others.", "The gradients are those of the magnetic state, whose order, uneven filling of the orbitals or slight distortion can give a site a gradient or an asymmetry that the structure's symmetry forbids. Where it makes a site's atoms differ, the largest is given. An NQR line leaves out the hyperfine field of that order, which would split it.", "The remaining notes are on the crystal's structure and ground state.", "In our tests on five chlorides and bromides, the gap in r²SCAN with a U was up to 1.5 eV too narrow.", "r²SCAN+U+rVV10 can choose the wrong magnetic order, or give one to a crystal that really has none."], "caution": "Some of these results are doubtful; see the notes after them.", "values": {"sites": {"Ni": {"Vzz_1e21_V_per_m2": 0.193, "asymmetry": 0.0, "isotope": "61Ni", "quadrupole_coupling_size_MHz": 0.756, "highest_NQR_line_MHz": 0.378}, "Sn": {"Vzz_1e21_V_per_m2": 1.12, "asymmetry": 0.0}, "Cl": {"Vzz_1e21_V_per_m2": 14.5, "asymmetry": 0.96, "Vzz_axis": "towards a neighbouring Sn", "isotope": "35Cl", "quadrupole_coupling_size_MHz": 28.6, "highest_NQR_line_MHz": 16.3}}}, "structure": {"cell": {"a": 6.148, "c": 11.67}, "sites": [["Ni", "2a", 0, 0, 0.25], ["Sn", "2c", "1/3", "2/3", 0.25], ["Cl", "12i", 0.0158, 0.3285, 0.1312]], "relaxed_in": "r²SCAN+U+rVV10 (U = 2.4 eV on Ni)", "starting_structure": "a calculated one, made by putting other elements into a structure from the Materials Project or the Crystallography Open Database and relaxing it with the learned potential PET-OMat"}, "ground_state": {"method": "r²SCAN+U+rVV10", "program": "our DFT code", "energy_above_hull_meV_per_atom": 0, "magnetic_order": "antiferromagnetic"}, "notes_on_the_results": {"notes": ["By Löwdin's projections, Cl's p orbital along the axis of Vzz holds 1.63 electrons, and the two across it 1.90 each on average. These counts move charge from anions to cations, so they compare only between sites with like neighbours, and to about 0.03 electron. In our tests such counts followed large changes of a gradient, but not always those of about 10%.", "Where the asymmetry is near 1, Vzz's sign and axis say little."]}, "run_times": {"this_property": ["Our DFT code, r²SCAN+U+rVV10 single point with electric field gradients (16 atoms, 144 k-points, spin-polarised): 27 s on 16 vCPUs (AMD EPYC).", "Our DFT code, r²SCAN+U+rVV10 single point (16 atoms, 144 k-points, spin-polarised): 33 s on 16 vCPUs (AMD EPYC).", "Together these used 16 vCPU-minutes."]}}